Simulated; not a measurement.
{"formula": "Zr6FeSn2", "space_group": "P-62m", "property": "magnetic ground state among collinear orders", "method": {"name": "r²SCAN", "program": "dft", "known_error": "On metals of V to Ni other than oxides and halides in our tests, it told rightly whether a magnet has a net moment or is an antiferromagnet in 82 of 96, made strong magnets' net moments 14% too large on average, and gave moments to 13 of 22 that have no magnetic order. Its competing phases and elements may have used any of our builds. Put on one zero, their energies agreed within 0.13 meV per atom in nine of ten, but about one magnetic run in fifty ended in another state."}, "notes": ["The moments are spins alone, and a site's is that within a sphere whose radius is about 0.4 of its atom's shortest bond.", "A label such as Zr2 counts that element's sites, in the structure's order.", "The values with spin–orbit coupling rest on a further run, with no atom moved and the spins started along c. All the others leave it out.", "r²SCAN puts the magnetic metals Cr, Fe and Co too low in energy beside many of their compounds, so one that has been made can seem unstable, most of all where that element is among its competing phases.", "Plain r²SCAN's moments in the antiferromagnetic metals that we tested were about right where the measured ones are large, but 1 to 2 μB too high where those are about 2 μB or less. Plain r²SCAN also gives moments, small or large, to many metals that have no magnetic order."], "caution": "Some of these results are doubtful; see the notes after them.", "values": {"magnetic_order": "antiferromagnetic", "kind_of_order_is_decided_in_this_method": true, "net_moment_μB_per_formula_unit": 0.0, "site_moments_μB": {"Zr2": [0.11, -0.11], "Fe": [1.81, -1.81]}, "with_spin_orbit": {"sizes_of_spin_moments_μB": {"Fe": 1.81}}, "without_it_on_the_same_k_points": {"sizes_of_spin_moments_μB": {"Fe": 1.82}}, "list_of_orders": [{"order": "the ground state's order (spins opposed in none of the Fe–Fe pairs at 3.52 Å and 2/3 at 7.98 Å)", "energy_meV_per_magnetic_atom": -4.1}, {"order": "parallel spins", "energy_meV_per_magnetic_atom": 0}, {"order": "spins opposed in none of the Fe–Fe pairs at 3.52 Å and 1/3 at 7.98 Å", "energy_meV_per_magnetic_atom": 0.2}, {"order": "spins opposed in half of the Fe–Fe pairs at 3.52 Å and 2/3 at 7.98 Å", "energy_meV_per_magnetic_atom": 45}, {"order": "spins opposed in all of the Fe–Fe pairs at 3.52 Å and 2/3 at 7.98 Å", "energy_meV_per_magnetic_atom": 94}]}, "structure": {"cell": {"a": 7.979, "c": 3.523}, "sites": [["Zr", "3f", 0.3937, 0, 0], ["Zr", "3g", 0.757, 0, 0.5], ["Fe", "1a", 0, 0, 0], ["Sn", "2d", "1/3", "2/3", 0.5]], "relaxed_in": "r²SCAN", "starting_structure": "a calculated one from the Materials Project"}, "ground_state": {"method": "r²SCAN", "program": "dft", "energy_above_hull_meV_per_atom": 25}, "notes_on_the_results": {"notes": ["By their coarse meshes of k-points, the list's energies can be several meV off.", "Spins are parallel out to 7.05 Å, and opposed in 2/3 of the Fe–Fe pairs at 7.98 Å and in 2/3 at 8.72 Å. The spins form alternating (100) layers, 6.9 Å apart.", "This is the lowest state found from 12 collinear starts. The list's distances and energies, per Fe, are from rougher runs with fewer k-points, on the structure relaxed from parallel spins. With the full k-points, and relaxed only where that promised a gain, this state lies 4.8 meV per Fe below parallel spins. Relaxing this order promised next to no gain, so its structure is the one to which the parallel start relaxed. The list leaves out further states, from +52 up."]}}